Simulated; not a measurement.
{"formula": "Er2Ni2In", "space_group": "Cmmm", "property": "orbital make-up of the electronic states", "method": {"name": "r²SCAN, with Löwdin's projections of the states", "program": "our DFT code", "known_error": "In our tests on 61 crystals, our DFT code and VASP agreed within 0.05 eV on a centre and 1 point on a share nine times in ten, but another choice of orbitals often changes a share by 10 to 60% of itself, and typically moves a centre by 0.1 eV, or by 0.3 for an early metal's d and 0.7 for a metal's p."}, "notes": ["Our DFT code projects the states on free atoms' orbitals, made orthogonal by Löwdin's method, and our own script averages over energy, so counts and shares are approximate.", "A shell's centre is the mean energy of the middle 80% of its filled states, over all its element's atoms, and its marks are the means around their 10% and 90% points. Its count includes its share of the bonds, so a formally empty shell has one too.", "Energies are from the Fermi level, and states are counted down to −12 eV, or −17 for Er 5d, In 5s and In 5p. A shell may have gaps between its marks, so its centre is a mean and needn't be a level. Weight in a distant band can pull a mark far out, and the centre too.", "Densities of states are of both spins, and are converged to about 5%, except beside narrow peaks and in dips. Those at the Fermi level are averaged over about 0.1 eV, so beside a steep edge they take in its tail.", "The rest of the states lies in shells that aren't named, such as most elements' outer s, or in no orbital, as between the atoms. Most metals' empty p shells aren't projected on, so their neighbours' counts and shares take in part of that weight.", "The d shell of Er is wide enough to take in part of the neighbours' states, so its weight in the filled states and at the Fermi level can be too high.", "These states are calculated without spin–orbit coupling, which would split In 5p.", "The remaining notes are on the crystal's structure and ground state.", "Er is calculated as trivalent, with its 4f electrons held in the core, so their moment and levels are left out. Its PAW file is pslibrary's, regenerated with an added f projector that was set by agreement with VASP."], "structure": {"cell": {"a": 3.859, "b": 14.092, "c": 3.597}, "sites": [["Er", "4i", 0, 0.139, 0], ["Ni", "4j", 0, 0.3008, 0.5], ["In", "2c", 0.5, 0, 0.5]], "relaxed_in": "r²SCAN", "starting_structure": "a calculated one from the Materials Project"}, "values": {"filled_shells": {"Er 5d": {"electrons_per_atom": 2.2, "centre_eV": -2.37, "lower_mark_eV": -4.8, "upper_mark_eV": -0.5}, "Ni 3d": {"electrons_per_atom": 8.9, "centre_eV": -1.96, "lower_mark_eV": -3.0, "upper_mark_eV": -0.9}, "In 5s": {"electrons_per_atom": 1.2, "centre_eV": -5.79, "lower_mark_eV": -7.5, "upper_mark_eV": -2.7}, "In 5p": {"electrons_per_atom": 2.3, "centre_eV": -2.2, "lower_mark_eV": -5.3, "upper_mark_eV": -0.5}}, "states_at_the_fermi_level_per_eV_per_atom": 0.49, "mean_states_per_eV_per_atom_in_ranges_from_the_fermi_level": {"−1.5 to 0 eV": 1.12, "−0.3 to 0 eV": 0.51, "0 to 0.3 eV": 0.54, "0 to 1.5 eV": 0.6}, "shares_at_the_fermi_level_percent": {"Er 5d": 36, "Ni 3d": 31, "In 5p": 17, "In 5s": 2, "the rest": 14}, "states_at_the_fermi_level_per_eV_per_atom_of_its_element": {"Er 5d": 0.45, "Ni 3d": 0.38, "In 5s": 0.038, "In 5p": 0.42}}, "ground_state": {"method": "r²SCAN", "program": "our DFT code", "energy_above_hull_meV_per_atom": 0, "magnetic_order_without_4f_moments": "none"}, "notes_on_the_results": {"notes": ["Within 1.5 eV of the Fermi level the density of states, per eV and atom and averaged over about 0.1 eV, is highest (2.49) at the lower end of that range. Within 1.5 eV of the Fermi level it is lowest (0.49) at the Fermi level."]}, "run_times": {"this_property": ["Our DFT code, r²SCAN single point with density of states (5 atoms, 10×10×10 k-mesh, 18×18×18 k-mesh for the density of states): 25 s on 16 vCPUs (AMD EPYC)."]}}